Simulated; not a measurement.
{"formula": "NiS", "space_group": "P6_3/mmc", "property": "relaxed structure and ground state", "method": {"name": "optB88-vdW", "program": "VASP 6.6.1", "in_general": "The crystal is relaxed with density functional theory in VASP, a plane-wave PAW code, using optB88-vdW, a nonlocal van der Waals functional, with spin. DFT starts from a learned potential's guess (PET-MAD or PET-OMat) where that lies near the starting structure, and from the starting structure too where the guess goes far. A few collinear magnetic orders are tried wherever a moment survives, and the relaxation keeps the starting symmetry unless such an order lowers it. All this is at 0 K, for perfectly ordered crystals, without zero-point energy, spin–orbit coupling or a Hubbard U. VASP gives the energies, forces and stresses, and our own optimiser moves the atoms and the cell, with the stress corrected for the finite cutoff."}, "structure": {"cell": {"a": 3.457, "c": 5.227}, "sites": [["Ni", "2a", 0, 0, 0], ["S", "2c", "1/3", "2/3", 0.25]], "relaxed_in": "optB88-vdW", "starting_structure": "a measured one from the Crystallography Open Database", "before_relaxation": {"space_group": "P6_3/mmc", "cell": {"a": 3.439, "c": 5.351}, "sites": [["Ni", "2a", 0, 0, 0], ["S", "2c", "1/3", "2/3", 0.25]]}}, "values": {"volume_Å3_per_atom": 13.52, "density_g_per_cm3": 5.57, "formation_energy_eV_per_atom": -0.345, "band_gap_eV": 0.0, "magnetic_order": "none"}, "measured": ["Measured at 300 K: a = 3.439 Å and c = 5.351 Å (Trahan et al., Physical Review B, 1970; COD 9009240). The relaxed volume is 1.3% smaller."], "notes_on_the_results": {"notes": ["Relaxed NiS: space group P6_3/mmc, 4 atoms in the primitive cell, 13.52 Å³ per atom, 5.57 g/cm³", "Neighbours: Ni has 6 S at 2.39 Å and 2 Ni at 2.61 Å [NiS₆ octahedron]. S has 6 Ni at 2.39 Å.", "Formation energy: −0.345 eV per atom, from ferromagnetic fcc Ni (space group Fm-3m) and orthorhombic S₈ (space group Fddd).", "Magnetism: no moments. No lower state came from starting with parallel or opposed spins.", "Band gap (optB88-vdW): none, so it is a metal. The density of states at the Fermi level, averaged over about 0.1 eV, is 0.63 per eV per atom."]}, "run_times": {"this_calculation": ["VASP, optB88-vdW single point, 11 runs (light settings): from 23 s (4 atoms, 486 k-points) to 1.9 min (8 atoms, 300 k-points, spin-polarised) on 16 vCPUs, summing to 10 min.", "The learned potential PET-OMat, finite-difference Hessian to precondition DFT's relaxation, 2 runs (4 atoms): 9 to 10 s each on 4 vCPUs (AMD EPYC).", "VASP, optB88-vdW relaxation, 2 runs (4 atoms, 4 steps): 63 s (486 k-points) and 2.5 min (2,250 k-points) on 16 vCPUs.", "VASP, optB88-vdW single point with band energies (4 atoms, 968 k-points, bands at 174 k-points): 47 s on 16 vCPUs (AMD EPYC).", "Together these used 3.9 vCPU-hours."]}}